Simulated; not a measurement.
{"formula": "ScZrIr2Ga4", "space_group": "Amm2", "property": "orbital make-up of the electronic states", "method": {"name": "r²SCAN, with Löwdin's projections of the states", "program": "our DFT code", "known_error": "In our tests on 61 crystals, our DFT code and VASP agreed within 0.05 eV on a centre and 1 point on a share nine times in ten, but another choice of orbitals often changes a share by 10 to 60% of itself, and typically moves a centre by 0.1 eV, or by 0.3 for an early metal's d and 0.7 for a metal's p."}, "notes": ["Our DFT code projects the states on free atoms' orbitals, made orthogonal by Löwdin's method, and our own script averages over energy, so counts and shares are approximate.", "A shell's centre is the mean energy of the middle 80% of its filled states, over all its element's atoms, and its marks are the means around their 10% and 90% points. Its count includes its share of the bonds, so a formally empty shell has one too.", "Energies are from the Fermi level, and states are counted down to −12 eV, or −17 for Sc 3d, Zr 4d, Ga 4s and Ga 4p. A shell may have gaps between its marks, so its centre is a mean and needn't be a level. Weight in a distant band can pull a mark far out, and the centre too.", "Densities of states are of both spins, and are converged to about 5%, except beside narrow peaks and in dips. Those at the Fermi level are averaged over about 0.1 eV, so beside a steep edge they take in its tail.", "The rest of the states lies in shells that aren't named, such as most elements' outer s, or in no orbital, as between the atoms. Most metals' empty p shells aren't projected on, so their neighbours' counts and shares take in part of that weight.", "The d shell of Sc is wide enough to take in part of the neighbours' states, so its weight in the filled states and at the Fermi level can be too high.", "These states are calculated without spin–orbit coupling, which would split Ir 5d."], "structure": {"cell": {"a": 6.498, "b": 4.213, "c": 9.728}, "sites": [["Sc", "2a", 0, 0, 0], ["Zr", "2b", 0.5, 0, 0.1694], ["Ir", "2a", 0, 0, 0.2884], ["Ir", "2b", 0.5, 0, 0.8831], ["Ga", "4c", 0.2002, 0, 0.7166], ["Ga", "4c", 0.2994, 0, 0.4553]], "relaxed_in": "r²SCAN", "starting_structure": "a calculated one from the Open Quantum Materials Database"}, "values": {"filled_shells": {"Sc 3d": {"electrons_per_atom": 1.8, "centre_eV": -2.15, "lower_mark_eV": -6.1, "upper_mark_eV": -0.2}, "Zr 4d": {"electrons_per_atom": 2.9, "centre_eV": -2.36, "lower_mark_eV": -6.3, "upper_mark_eV": -0.3}, "Ir 5d": {"electrons_per_atom": 8.0, "centre_eV": -2.84, "lower_mark_eV": -4.9, "upper_mark_eV": -1.1}, "Ga 4s": {"electrons_per_atom": 1.1, "centre_eV": -7.11, "lower_mark_eV": -9.6, "upper_mark_eV": -2.6}, "Ga 4p": {"electrons_per_atom": 2.3, "centre_eV": -3.47, "lower_mark_eV": -7.7, "upper_mark_eV": -0.6}}, "states_at_the_fermi_level_per_eV_per_atom": 0.53, "mean_states_per_eV_per_atom_in_ranges_from_the_fermi_level": {"−1.5 to 0 eV": 0.62, "−0.3 to 0 eV": 0.62, "0 to 0.3 eV": 0.44, "0 to 1.5 eV": 0.32}, "shares_at_the_fermi_level_percent": {"Ga 4p": 28, "Ir 5d": 23, "Zr 4d": 23, "Sc 3d": 18, "Ga 4s": 3, "the rest": 5}, "states_at_the_fermi_level_per_eV_per_atom_of_its_element": {"Sc 3d": 0.77, "Zr 4d": 0.97, "Ir 5d": 0.49, "Ga 4s": 0.027, "Ga 4p": 0.3}}, "ground_state": {"method": "r²SCAN", "program": "our DFT code", "energy_above_hull_meV_per_atom": 30, "magnetic_order": "none"}, "notes_on_the_results": {"notes": ["Within 1.5 eV of the Fermi level the density of states, per eV and atom and averaged over about 0.1 eV, is highest (0.85) at the upper end of that range. Within 1.5 eV of the Fermi level it is lowest (0.16) at +0.90 eV."]}, "run_times": {"this_property": ["Our DFT code, r²SCAN single point with density of states (8 atoms, 486 k-points, 2,890-point k-mesh for the density of states): 44 s on 16 vCPUs (AMD EPYC)."]}}